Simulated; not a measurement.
{"formula": "BiMn2O5", "space_group": "Pbam", "property": "the electronic and static permittivities, Born charges and optical vibrations at Γ", "method": {"name": "the dielectric response, starting from the crystal as relaxed in B3LYP", "program": "our DFT code", "as_run": ["Our DFT code calculated the response to a field by perturbation theory in B3LYP, for the relaxed crystal, in its magnetic order and averaged over that order's domains."], "in_general": "Perturbation theory gives the electronic permittivity and, except in most magnets, the Born charges. Where it can't take the ground state's functional, another stands in. Harmonic vibrations give the ions' part. Against measurements, r²SCAN's electronic permittivity was typically 5% off (HSE06's 2%), at worst 31% high or 66% low, and the top frequency 3%. Across 120 crystals, r²SCAN's static permittivity was typically 4% off below 20, and 21% above. Our DFT code gives the electrons' response and force constants. A repeat uses VASP. Our own scripts take slopes where runs give only forces or Berry phases, impose symmetry and sum rules, find the modes, and apply Gonze and Lee's formulas."}, "caution": "Some of these results are doubtful; see the notes after them.", "structure": {"cell": {"a": 7.725, "b": 8.573, "c": 5.782}, "sites": [["Bi", "4g", 0.1662, 0.3362, 0], ["Mn", "4e", 0, 0, 0.2613], ["Mn", "4h", 0.094, 0.6483, 0.5], ["O", "4f", 0, 0.5, 0.2872], ["O", "4g", 0.15, 0.0555, 0], ["O", "4h", 0.1409, 0.0731, 0.5], ["O", "8i", 0.1122, 0.8012, 0.2554]], "relaxed_in": "B3LYP", "starting_structure": "a measured one from the Crystallography Open Database"}, "values": {"electronic_permittivity": null, "static_permittivity": null, "refractive_index": null, "birefringence": null, "lowest_optical_vibration_at_Γ_in_cm⁻¹": null, "highest_vibration_at_Γ_without_the_longitudinal_shift_in_cm⁻¹": null, "highest_vibration_at_Γ_with_the_longitudinal_shift_in_cm⁻¹": null}, "notes_on_the_results": {"notes": ["Our DFT code calculated the response to a field by perturbation theory in B3LYP, for the relaxed crystal, in its magnetic order and averaged over that order's domains.", "This tool's values are printed only as calculated, and are too unsure to count as results. The response to a field didn't converge with the k-points of our usual mesh, and a run on a finer one gave no result.", "Electronic permittivity ε∞, with the ions held: 5.47 along a, 6.52 along b and 6.83 along c, with a mean of 6.27. Well below the gap and above the vibrations, the mean gives a refractive index of 2.505, and the birefringence is 0.275.", "Born charges in e, as means over directions, with their range over an element's sites: Bi +4.97, Mn +3.60 to +4.38, O −2.77 to −2.29.", "The run for the vibrations at Γ was stopped at our time limit, so neither they nor the static permittivity are given."], "on_the_method": {"caveats": ["This tool's values are printed only as calculated, and are too unsure to count as results."]}}, "run_times": {"this_calculation": ["Our DFT code, B3LYP DFPT Γ-point phonons with their ground state, unfinished (64 atoms, 8 k-points, spin-polarised): 15 h on 32 vCPUs (Intel Xeon).", "Our DFT code, B3LYP single point (64 atoms, 8 k-points, spin-polarised): 2.4 min on 16 vCPUs (AMD EPYC).", "Our DFT code, B3LYP DFPT permittivity and Born charges with their ground state (64 atoms, 8 k-points, spin-polarised): 77 min on 32 vCPUs (AMD EPYC).", "Our DFT code, B3LYP DFPT permittivity and Born charges with their ground state, out of memory (64 atoms, 36 k-points, spin-polarised): 93 min on 32 vCPUs (AMD EPYC).", "Together these used 571 vCPU-hours."]}}